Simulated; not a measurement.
{"formula": "Y2CoCu", "space_group": "P2_1/m", "property": "electric field gradients and quadrupole couplings", "method": {"name": "r²SCAN", "program": "dft", "known_error": "In our tests on 74 crystals, none a known magnet or with a U, 83 quadrupole couplings lay typically 10% from the measured ones, but small ones can be far off, and in four salts with nearly degenerate d orbitals Fe's Mössbauer splittings were mostly 1.6 to 3 times too large."}, "notes": ["The gradients are for atoms at rest. Vzz is the tensor's principal value of largest size. A coupling is the size of eQVzz/h, for the isotope's tabulated quadrupole moment Q (Stone, IAEA, INDC(NDS)-0833, 2021). A site's number counts its element's sites in the structure's order.", "The gradients are those of the magnetic state, whose order, uneven filling of the orbitals or slight distortion can give a site a gradient or an asymmetry that the structure's symmetry forbids. Where it makes a site's atoms differ, the largest is given. An NQR line leaves out the hyperfine field of that order, which would split it.", "The remaining notes are on the crystal's structure and ground state.", "r²SCAN puts the magnetic metals Cr, Fe and Co too low in energy beside many of their compounds, so one that has been made can seem unstable, most of all where that element is among its competing phases.", "r²SCAN can give a metal moments that are too large, or that the real one lacks, and can choose the wrong order."], "caution": "Some of these results are doubtful; see the notes after them.", "values": {"sites": {"Y1": {"Vzz_1e21_V_per_m2": -1.64, "asymmetry": 0.92}, "Y2": {"Vzz_1e21_V_per_m2": -2.11, "asymmetry": 0.57}, "Co": {"Vzz_1e21_V_per_m2": 3.41, "asymmetry": 0.78, "isotope": "59Co", "quadrupole_coupling_size_MHz": 34.6, "highest_NQR_line_MHz": 6.94}, "Cu": {"Vzz_1e21_V_per_m2": 2.85, "asymmetry": 0.01, "Vzz_axis": "along c", "isotope": "63Cu", "quadrupole_coupling_size_MHz": 15.2, "highest_NQR_line_MHz": 7.59}}}, "structure": {"cell": {"a": 5.779, "b": 3.957, "c": 7.934, "beta": 110.8}, "sites": [["Y", "2e", 0.2149, 0.25, 0.4353], ["Y", "2e", 0.2199, 0.25, 0.9239], ["Co", "2e", 0.6269, 0.25, 0.2808], ["Cu", "2e", 0.6387, 0.25, 0.7844]], "relaxed_in": "r²SCAN", "starting_structure": "a calculated one from the Alexandria database"}, "ground_state": {"method": "r²SCAN", "program": "dft", "energy_above_hull_meV_per_atom": 65, "magnetic_order": "antiferromagnetic"}, "notes_on_the_results": {"notes": ["At Y1, Y2 and Co, a coarser mesh of k-points may change the gradient by up to a quarter, or by 0.04 × 10²¹ V/m² where it is small.", "Where the asymmetry is near 1, Vzz's sign and axis say little.", "The remaining notes are on the crystal's structure and ground state.", "Another structure of this formula, one built by analogy in space group Fm-3m, lies 11 meV per atom below the crystal."]}, "run_times": {"this_property": ["r²SCAN single point with electric field gradients, 6 runs (8 atoms, spin-polarised): from 4.3 min (1,080 k-points) to 11 min (2,376 k-points) on 16 vCPUs (AMD EPYC), summing to 47 min.", "r²SCAN single point with electric field gradients, with its SCF unconverged (8 atoms, 1,080 k-points, spin-polarised): 8.3 min on 16 vCPUs (AMD EPYC).", "r²SCAN single point, 2 runs (8 atoms, 560 k-points, spin-polarised): 3.9 to 4.4 min each on 16 vCPUs (AMD EPYC).", "Together these used 17 vCPU-hours."]}}